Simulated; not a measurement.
{"formula": "Mn4InGaC2", "space_group": "P-6m2", "property": "orbital make-up of the electronic states", "method": {"name": "r²SCAN, with Löwdin's projections of the states", "program": "our DFT code", "known_error": "In our tests on 61 crystals, our DFT code and VASP agreed within 0.05 eV on a centre and 1 point on a share nine times in ten, but another choice of orbitals often changes a share by 10 to 60% of itself, and typically moves a centre by 0.1 eV, or by 0.3 for an early metal's d and 0.7 for a metal's p."}, "notes": ["Our DFT code projects the states on free atoms' orbitals, made orthogonal by Löwdin's method, and our own script averages over energy, so counts and shares are approximate.", "A shell's centre is the mean energy of the middle 80% of its filled states, over all its element's atoms, and its marks are the means around their 10% and 90% points. Its count includes its share of the bonds, so a formally empty shell has one too.", "Energies are from the Fermi level, and states are counted down to −12 eV, or −17 for In 5s, In 5p, Ga 4s, Ga 4p and C 2p. A shell may have gaps between its marks, so its centre is a mean and needn't be a level. Weight in a distant band can pull a mark far out, and the centre too.", "Densities of states are of both spins, and are converged to about 5%, except beside narrow peaks and in dips. Those at the Fermi level are averaged over about 0.1 eV, so beside a steep edge they take in its tail.", "The rest of the states lies in shells that aren't named, such as most elements' outer s, or in no orbital, as between the atoms. Most metals' empty p shells aren't projected on, so their neighbours' counts and shares take in part of that weight.", "These states are calculated without spin–orbit coupling, which would split In 5p.", "The remaining notes are on the crystal's structure and ground state.", "r²SCAN can give a metal moments that are too large, or that the real one lacks, and can choose the wrong order."], "values": {"filled_shells": {"Mn 3d": {"electrons_per_atom": 5.6, "centre_eV": -3.0, "lower_mark_eV": -5.7, "upper_mark_eV": -1.1}, "In 5s": {"electrons_per_atom": 1.1, "centre_eV": -6.57, "lower_mark_eV": -10.2, "upper_mark_eV": -2.5}, "In 5p": {"electrons_per_atom": 2.4, "centre_eV": -4.24, "lower_mark_eV": null, "upper_mark_eV": -1.2}, "Ga 4s": {"electrons_per_atom": 1.2, "centre_eV": -6.84, "lower_mark_eV": -9.9, "upper_mark_eV": -3.2}, "Ga 4p": {"electrons_per_atom": 2.3, "centre_eV": -3.8, "lower_mark_eV": -8.5, "upper_mark_eV": -1.1}, "C 2p": {"electrons_per_atom": 3.4, "centre_eV": -5.44, "lower_mark_eV": -7.1, "upper_mark_eV": -3.4}}, "states_at_the_fermi_level_per_eV_per_atom": 0.36, "mean_states_per_eV_per_atom_in_ranges_from_the_fermi_level": {"−1.5 to 0 eV": 0.4, "−0.3 to 0 eV": 0.29, "0 to 0.3 eV": 0.44, "0 to 1.5 eV": 0.62}, "shares_at_the_fermi_level_percent": {"Mn 3d": 87, "Ga 4p": 4, "In 5p": 3, "C 2p": 2, "the rest": 4}, "states_at_the_fermi_level_per_eV_per_atom_of_its_element": {"Mn 3d": 0.62, "In 5s": 0.006, "In 5p": 0.086, "Ga 4s": 0.005, "Ga 4p": 0.11, "C 2p": 0.023}}, "structure": {"cell": {"a": 2.962, "c": 12.745}, "sites": [["Mn", "2g", 0, 0, 0.3403], ["Mn", "2h", "1/3", "2/3", 0.1799], ["In", "1a", 0, 0, 0], ["Ga", "1d", "1/3", "2/3", 0.5], ["C", "2i", "2/3", "1/3", 0.2586]], "relaxed_in": "r²SCAN", "starting_structure": "a calculated one from the Open Quantum Materials Database"}, "ground_state": {"method": "r²SCAN", "program": "our DFT code", "energy_above_hull_meV_per_atom": 28, "magnetic_order": "antiferromagnetic"}, "notes_on_the_results": {"notes": ["Part of In 5p lies far down, among the s bands, which pull its lower mark down to −8.9 eV, so that isn't given as a value.", "Within 1.5 eV of the Fermi level the density of states, per eV and atom and averaged over about 0.1 eV, is highest (0.88) at +0.40 eV. It stays above half of that from +0.18 to +0.93 eV. Within 1.5 eV of the Fermi level it is lowest (0.20) at −0.50 eV."]}, "run_times": {"this_property": ["Our DFT code, r²SCAN single point with density of states (8 atoms, 588 k-points, 3,750-point k-mesh for the density of states, spin-polarised): 53 s on 16 vCPUs (AMD EPYC)."]}}